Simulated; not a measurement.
{"fragment": "Me-amd", "formula": "C4H9N2", "abbreviations": {"Me-amd": "N,N'-dimethylacetamidinate, C4H9N2"}, "face": "η₂-CuAl(001)", "about": "Part of a network of reactions for the thermal atomic layer deposition of CuAl on itself. The slab was cut from the crystal at rev-vdW-DF2's lattice (a = 12.064, b = 4.085, c = 6.914 Å), and is 11.3 Å thick, with its lowest 70% of atoms held and Al and Cu outermost. That cell is monoclinic, with β = 124.9°. In rev-vdW-DF2 it had the lowest surface energy of 43 endings of 6 low-index faces that aren't polar, each in its smallest cell, at chemical potentials midway between those of the film's equilibria with its two neighbouring solids. In rev-vdW-DF2's tests of this slab with Cl, CO and an adatom, a finer k-mesh than the energies' moved an energy of adsorption by up to 0.02 eV (1.6%), a wider cell (where the site was the same) by 0.01 eV (1.1%), and more held layers by 0.05 eV (3.6%), where the percentages are of those energies' mean size. The film is taken to be this form of the crystal, though it may grow in another, or be amorphous.", "method": "Plane-wave PAW DFT. rev-vdW-DF2 made the structures and vibrations, from starts that learned potentials proposed, and r²SCAN+rVV10, optB88-vdW and RPBE are single points on those structures. optB88-vdW is close kin to rev-vdW-DF2, so their agreement shows little, and RPBE has no dispersion, so it binds large fragments too weakly. A star marks what is adsorbed. Each fragment is alone in its cell on a clean face, where a film that grows is crowded and rough. Energies are electronic, with no zero-point energy unless they say so. The slab is Al60Cu55, with its lowest 80 atoms held, in a cell of 1.23 nm² by 30 Å, with a dipole correction. Its k-mesh is 2×2 shifted for structures and 3×3 shifted for energies, which are extrapolated from a Gaussian smearing of 0.2 eV. Each energy had a search for lower electronic states. rev-vdW-DF2's also tested for a magnet, and the other methods have spin only where it found one. Free molecules and solids were relaxed in rev-vdW-DF2 too, in cells and meshes of their own, and each method has one cutoff for them and the slab. Atoms count as bonded within 1.22 times the sum of their covalent radii plus 0.1 Å, and hollows of different stacking aren't told apart. Wavenumbers are with the slab held still, so by the reduced mass the stretch of a bond to one of its atoms is too low, by up to about half where that atom is much the lighter.", "search": "The learned potential PET-MAD relaxed 112 starts, which were made by docking it at random sites. It then tried 96 changes to the lowest. Another learned potential relaxed 144 more starts. DFT relaxed 3 of the proposed structures.", "known_errors": ["Against 9 binding energies of H, O and small molecules on Ru, Rh and Ir, derived from measurements, the mean absolute error was 0.33 eV (29% of the mean size) in rev-vdW-DF2, 0.49 (43%) in r²SCAN+rVV10, 0.33 (29%) in optB88-vdW and 0.29 (25%) in RPBE. In rev-vdW-DF2, all of them were too strong. RPBE's error is mostly that of NH₃ and two alkanes, which it binds too weakly or not at all. In rev-vdW-DF2, 7 differences between them of over 0.2 eV (0.61 on average) were 25% off, and 100% had the right sign. So rev-vdW-DF2 missed our pass mark (0.2 eV and 25%, with differences under 50% off and 85% right in sign). Trends between faces are barely tested. No measured case had a halogen, a precursor or a large ligand, or was on Mo or a compound.", "A random 75 early fragments were searched again, about three times as hard and from another seed. In rev-vdW-DF2 that found a state over 0.1 eV lower (3% of a mean formation energy) in 6 of them, by at most 0.8 eV. The larger ones among them had had about 50 to 65 starts on PET-MAD, where later ones have 112."], "formation_energy_eV": {"reaction": "4 CH4(g) + 2 NH3(g) → Me-amd* + 6.5 H2(g)", "rev-vdW-DF2": 2.12, "r²SCAN+rVV10": 2.59, "optB88-vdW": 1.89, "RPBE": 3.91, "range": "2.02 eV, 77% of their mean size (0.70 eV without RPBE)", "signs": "agree"}, "in_rev-vdW-DF2": {"bonded": "N to 1 Al (×2)", "bonds_to_the_slab_Å": {"N5–Al(s)": [1.95], "N11–Al(s)": [1.95]}, "own_bonds_Å": {"C1–N5": 1.47, "N5–C6": 1.34, "C6–C7": 1.51, "C6–N11": 1.34, "N11–C12": 1.47}, "bader_charge_e": -0.94, "bader_charges_e": {"C1": 0.31, "N5": -1.35, "C6": 1.02, "C7": 0.01, "N11": -1.35, "C12": 0.3}, "work_function_eV": {"clean": 4.09, "with_it": 3.19}, "largest_move_of_a_slab_atom_Å": 0.46, "poses_and_their_eV_above_it_on_the_structures_mesh": [["N to 1 Al (×2)", 0.0], ["N to 1 Al (×2)", 0.44]], "structure_Å": "C1 0.00 0.00 2.89; H2 1.00 0.26 3.28; H3 0.12 -0.90 2.26; H4 -0.66 -0.26 3.73; N5 -0.56 1.07 2.06; C6 -0.90 2.22 2.67; C7 -0.73 2.29 4.17; H8 -0.73 3.32 4.54; H9 0.21 1.82 4.48; H10 -1.55 1.75 4.69; N11 -1.38 3.29 2.02; C12 -1.99 4.35 2.83; H13 -2.58 5.00 2.15; H14 -2.69 3.95 3.58; H15 -1.24 4.99 3.32; Al(s) -0.88 0.48 0.23; Al(s) -1.12 3.84 0.17"}, "run_times": ["a search for a fragment's poses with the learned potential PET-MAD (130 atoms): 1,125 s on 16 vCPUs (AMD EPYC).", "relaxations with a learned potential, and not DFT (130 atoms): 20 s on one shared H100.", "rev-vdW-DF2 relaxation of a slab, 4 runs (115 to 130 atoms): 109 to 703 s each on 16 vCPUs (AMD EPYC, Intel Xeon).", "rev-vdW-DF2 single point on a slab, with a search for lower electronic states, 3 runs (115 to 130 atoms): 36 to 1,281 s each on 16 vCPUs (AMD EPYC, Intel Xeon).", "r²SCAN+rVV10 single point on a slab, with a search for lower electronic states, 2 runs (115 to 130 atoms): 228 to 573 s each on 16 vCPUs (AMD EPYC, Intel Xeon).", "optB88-vdW single point on a slab, with a search for lower electronic states, 2 runs (115 to 130 atoms): 75 to 135 s each on 16 vCPUs (AMD EPYC, Intel Xeon).", "RPBE single point on a slab, with a search for lower electronic states, 2 runs (115 to 130 atoms): 56 to 85 s each on 16 vCPUs (AMD EPYC).", "rev-vdW-DF2 force constants of an adsorbate by finite differences in the DFT code, 3 runs (130 atoms): 740 to 1,096 s each on 16 vCPUs (AMD EPYC, Intel Xeon)."]}